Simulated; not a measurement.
{"formula": "BaRuB", "space_group": "P4/nmm", "property": "Bader charges", "method": {"name": "r²SCAN+rVV10, with Bader's analysis of the density", "program": "our DFT code", "known_error": "In our tests on over 100 crystals, our DFT code's and VASP's mean charges of an element differed by 0.01 e in the median, and by about 0.3 e at most, in perchlorates, where our DFT code's match a calculation with all the electrons."}, "notes": ["A Bader charge is not an oxidation state: in a salt it's usually smaller, and in an alloy it also counts how the atoms share the space.", "Our own script averages the atoms' charges, and gives any maximum of the density on a bond between two like atoms of a non-metal or metalloid to those atoms.", "The remaining notes are on the crystal's structure and ground state.", "r²SCAN+rVV10 can give a metal moments that are too large, or that the real one lacks, and can choose the wrong order."], "caution": "Some of these results are doubtful; see the notes after them.", "structure": {"origin_choice": 2, "cell": {"a": 4.048, "c": 9.238}, "sites": [["Ba", "2c", 0.25, 0.25, 0.2788], ["Ru", "2a", 0.75, 0.25, 0], ["B", "2c", 0.25, 0.25, 0.9347]], "relaxed_in": "r²SCAN+rVV10", "starting_structure": "a calculated one from the Alexandria database"}, "values": {"mean_charges_e": null}, "ground_state": {"method": "r²SCAN+rVV10", "program": "our DFT code", "energy_above_hull_meV_per_atom": 0, "magnetic_order": "ferromagnetic", "kind_of_order_is_decided_in_this_method": false}, "notes_on_the_results": {"notes": ["A run for this analysis departs from the ground state's: a moment differs by 0.78 μB. So one of the two isn't converged, or they are in different states. For that reason its figures, which follow, don't count as the crystal's values.", "Bader charges, in e, as each element's mean: Ba +0.80, Ru −0.39 and B −0.40.", "The density has maxima away from the nuclei, whose 0.02 electrons per formula unit belong to no atom.", "The atoms' regions have mean volumes, in Å³, of: Ba 44.0, Ru 18.2 and B 12.9.", "The remaining notes are on the crystal's structure and ground state.", "The magnetic order is undecided, since a rougher run with opposed spins, which are slight within the atomic spheres, ended near or below parallel spins and wasn't followed up."]}, "run_times": {"this_property": ["Our DFT code, r²SCAN+rVV10 single point with Bader charges, 2 runs (6 atoms, 576 k-points, spin-polarised): 83 s to 2.2 min each on 4 vCPUs (AMD EPYC)."]}}